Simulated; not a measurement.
{"formula": "Hf3CuZn3", "space_group": "Imm2", "property": "magnetic ground state among collinear orders", "method": {"name": "r²SCAN", "program": "dft", "known_error": "On metals with no moment on V to Ni or in an f shell in our tests, it told rightly whether a magnet has a net moment or is an antiferromagnet in 4 of 7, gave moments to 7 of 18 that have no magnetic order, and made weak magnets' moments several times too large. Its competing phases and elements may have used any of our builds. Put on one zero, their energies agreed within 0.13 meV per atom in nine of ten, but about one magnetic run in fifty ended in another state."}, "notes": ["The moments are spins alone, and a site's is that within a sphere whose radius is about 0.4 of its atom's shortest bond.", "A label such as Hf1 counts that element's sites, in the structure's order.", "The values with spin–orbit coupling rest on a further run, with no atom moved and the spins started along c. All the others leave it out."], "caution": "Some of these results are doubtful; see the notes after them.", "values": {"magnetic_order": "ferromagnetic", "kind_of_order_is_decided_in_this_method": false, "net_moment_μB_per_formula_unit": 0.45, "magnetisation_T": 0.044, "site_moments_μB": {"Hf1": 0.04, "Hf2": 0.03, "Hf3": 0.13, "Cu": 0.03}, "spin_polarisation_at_fermi_level_percent": -2, "with_spin_orbit": {"sizes_of_spin_moments_μB": {"Hf": {"from": 0.03, "to": 0.15}}, "net_spin_moment_μB_per_formula_unit": 0.48}, "without_it_on_the_same_k_points": {"sizes_of_spin_moments_μB": {"Hf": {"from": 0.03, "to": 0.15}}, "net_spin_moment_μB_per_formula_unit": 0.5}, "list_of_orders": [{"order": "parallel spins", "energy_meV_per_magnetic_atom": 0}, {"order": "no moments", "energy_meV_per_magnetic_atom": 4.7}]}, "structure": {"cell": {"a": 3.215, "b": 4.141, "c": 18.057}, "sites": [["Hf", "2a", 0, 0, 0], ["Hf", "2a", 0, 0, 0.3995], ["Hf", "2b", 0, 0.5, 0.1938], ["Cu", "2b", 0, 0.5, 0.6306], ["Zn", "2a", 0, 0, 0.5574], ["Zn", "2a", 0, 0, 0.8384], ["Zn", "2b", 0, 0.5, 0.7639]], "relaxed_in": "r²SCAN", "starting_structure": "a calculated one from the Alexandria database"}, "ground_state": {"method": "r²SCAN", "program": "dft", "energy_above_hull_meV_per_atom": 55}, "notes_on_the_results": {"notes": ["By their coarse meshes of k-points, the list's energies can be several meV off.", "The polarisation is averaged over about 0.1 eV, and is negative since it favours the minority spin.", "The magnetic order is undecided, since a rougher run with opposed spins, which are slight within the atomic spheres, ended near or below parallel spins and wasn't followed up. The values are for the lowest of the other states. DFT often gives a metal weak moments that the real one lacks, so this one's may not be real.", "No state is clearly lower than this one, of those found from six collinear starts. The list's distances and energies, per magnetic atom, are from rougher runs with fewer k-points, on the structure relaxed from parallel spins. With the full k-points, and relaxed only where that promised a gain, the best other state lies 4.1 meV per magnetic atom higher. Most of the moment lies outside the spheres of the atoms that count as magnetic, so these energies aren't couplings between those atoms' spins. One rougher run, whose opposed spins are slight within the atomic spheres, ended 0.9 meV per magnetic atom below parallel spins, and isn't counted among the other states. So parallel spins may lead by less or not at all. The atoms that count as magnetic here are 1/3 of the Hf."]}}